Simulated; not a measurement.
{"series": "The resistance of the Σ17 (334)[1-10] symmetric tilt boundary in cubic conductors", "what_changes": "the conductor, and with it any crystal structure and the boundary's lowest form, such as which element lies on its plane", "about": "These values are gathered from the members' own records, and the series may have further members that aren't given here. A pair of members is compared in the methods that have both. The methods disagree on it if two put it in opposite orders, each by more than any stated margin, and it's otherwise too close to tell if one is within that margin. Signs are counted likewise. A percentage is null where the mean size is within the margin. Agreement between methods doesn't show that they're right.", "quantities": [{"quantity": "the specific resistance at 300 K, in fΩ m²", "methods_and_checks": [{"for": ["Cu (fcc)", "Ag (fcc)", "Al (fcc)", "Mo (bcc)", "Nb (bcc)"], "about": "Landauer transmission from plane-wave DFT, in r²SCAN, PBEsol and LAK (the meta-GGA of Lebeda, Aschebrock and Kümmel), across one flat, ordered boundary that r²SCAN relaxed from potentials' proposals. The resistance leaves out the perfect crystals' ballistic one. This method missed its lab check. As a share of what measured polycrystals show for each boundary crossed, which is itself uncertain by up to twofold, the median resistance of clean coincidence boundaries was about 90% in Al, 20% in Cu and 20% in Ni. Against less certain measurements it was about 50% in Au and 80% in Mo. Aluminium's coherent twin resisted 9 times as much as in its one measurement, in each of two programs. Earlier studies by this method missed too, as real boundaries in bulk metals resisted more than the calculated ones."}, {"for": ["Au (fcc)", "Ir (fcc)", "Ta (bcc)", "W (bcc)"], "about": "Landauer transmission from plane-wave DFT, in r²SCAN, PBEsol, LAK (the meta-GGA of Lebeda, Aschebrock and Kümmel) and PBEsol+SOC (with spin–orbit coupling), across one flat, ordered boundary that r²SCAN relaxed from potentials' proposals. The resistance leaves out the perfect crystals' ballistic one. This method missed its lab check. As a share of what measured polycrystals show for each boundary crossed, which is itself uncertain by up to twofold, the median resistance of clean coincidence boundaries was about 90% in Al, 20% in Cu and 20% in Ni. Against less certain measurements it was about 50% in Au and 80% in Mo. Aluminium's coherent twin resisted 9 times as much as in its one measurement, in each of two programs. Earlier studies by this method missed too, as real boundaries in bulk metals resisted more than the calculated ones."}, {"for": ["CoAl (CsCl type)"], "about": "The resistance leaves out the perfect crystals' ballistic one. We found no usable measurement of the resistance of a boundary or fault in such a compound. On elemental metals' clean boundaries this method missed its lab check, as in earlier studies, since real polycrystals resisted up to several times as much."}, {"for": ["IrAl (CsCl type)"], "about": "Landauer transmission from plane-wave DFT, in r²SCAN, PBEsol, LAK (the meta-GGA of Lebeda, Aschebrock and Kümmel) and PBEsol+SOC (with spin–orbit coupling), across one flat, ordered boundary that r²SCAN relaxed from potentials' proposals. The resistance leaves out the perfect crystals' ballistic one. We found no usable measurement of the resistance of a boundary or fault in such a compound. On elemental metals' clean boundaries this method missed its lab check, as in earlier studies, since real polycrystals resisted up to several times as much."}, {"for": ["NiAl (CsCl type)", "RhAl (CsCl type)", "RuAl (CsCl type)", "TiN (rock salt)"], "about": "Landauer transmission from plane-wave DFT, in r²SCAN, PBEsol and LAK (the meta-GGA of Lebeda, Aschebrock and Kümmel), across one flat, ordered boundary that r²SCAN relaxed from potentials' proposals. The resistance leaves out the perfect crystals' ballistic one. We found no usable measurement of the resistance of a boundary or fault in such a compound. On elemental metals' clean boundaries this method missed its lab check, as in earlier studies, since real polycrystals resisted up to several times as much."}, {"for": ["Pd (fcc)"], "about": "The resistance leaves out the perfect crystals' ballistic one. This method missed its lab check. As a share of what measured polycrystals show for each boundary crossed, which is itself uncertain by up to twofold, the median resistance of clean coincidence boundaries was about 90% in Al, 20% in Cu and 20% in Ni. Against less certain measurements it was about 50% in Au and 80% in Mo. Aluminium's coherent twin resisted 9 times as much as in its one measurement, in each of two programs. Earlier studies by this method missed too, as real boundaries in bulk metals resisted more than the calculated ones."}, {"for": ["Pt (fcc)"], "about": "The resistance leaves out the perfect crystals' ballistic one. This method missed its lab check. As a share of what measured polycrystals show for each boundary crossed, which is itself uncertain by up to twofold, the median resistance of clean coincidence boundaries was about 90% in Al, 20% in Cu and 20% in Ni. Against less certain measurements it was about 50% in Au and 80% in Mo. Aluminium's coherent twin resisted 9 times as much as in its one measurement, in each of two programs. Earlier studies by this method missed too, as real boundaries in bulk metals resisted more than the calculated ones."}], "members": [{"member": "Cu (fcc)", "note": "Few or none of the search's random starts led straight to this form, so a lower one may well exist. The bicrystal in which it was searched was distorted even in its grains' middles, so thicker grains may have another form.", "r²SCAN": 0.111, "PBEsol": 0.112, "LAK": 0.114}, {"member": "Ag (fcc)", "note": "Few or none of the search's random starts led straight to this form, so a lower one may well exist. A lower candidate was set aside, since its grains had distorted to their middles or its relaxation hadn't ended. The bicrystal in which it was searched was distorted even in its grains' middles, so thicker grains may have another form. An atom moved by 0.3 Å in the last relaxation, so this form differs from the bicrystal's.", "r²SCAN": 0.102, "PBEsol": 0.113, "LAK": 0.0983}, {"member": "Al (fcc)", "r²SCAN": 0.329, "PBEsol": 0.279, "LAK": 0.343}, {"member": "Au (fcc)", "note": "Few or none of the search's random starts led straight to this form, so a lower one may well exist. A lower candidate was set aside, since its grains had distorted to their middles or its relaxation hadn't ended. The bicrystal in which it was searched was distorted even in its grains' middles, so thicker grains may have another form. An atom moved by 0.5 Å in the last relaxation, so this form differs from the bicrystal's.", "r²SCAN": 0.186, "PBEsol": 0.2, "LAK": 0.172, "PBEsol+SOC": 0.223}, {"member": "CoAl (CsCl type)"}, {"member": "Ir (fcc)", "note": "In the transmission's longer slab r²SCAN leaves a force of 0.11 eV/Å on a relaxed atom.", "r²SCAN": 0.436, "PBEsol": 0.424, "LAK": 0.457, "PBEsol+SOC": 0.479}, {"member": "IrAl (CsCl type)", "note": "In r²SCAN, PBEsol, LAK and PBEsol+SOC: a crystal's potential in the slab strays from its bulk's by over 0.15 eV somewhere, so the slab may be too short. In the transmission's longer slab r²SCAN leaves a force of 0.18 eV/Å on a relaxed atom.", "r²SCAN": 9.46, "PBEsol": 8.67, "LAK": 11.0, "PBEsol+SOC": 9.48}, {"member": "Mo (bcc)", "note": "In the transmission's longer slab r²SCAN leaves a force of 0.17 eV/Å on a relaxed atom.", "r²SCAN": 0.741, "PBEsol": 0.701, "LAK": 0.797}, {"member": "Nb (bcc)", "note": "In the transmission's longer slab r²SCAN leaves a force of 0.14 eV/Å on a relaxed atom.", "r²SCAN": 0.518, "PBEsol": 0.512, "LAK": 0.524}, {"member": "NiAl (CsCl type)", "r²SCAN": 0.601, "PBEsol": 0.579, "LAK": 0.63}, {"member": "Pd (fcc)"}, {"member": "Pt (fcc)"}, {"member": "RhAl (CsCl type)", "note": "Few or none of the search's random starts led straight to this form, so a lower one may well exist.", "r²SCAN": 3.1, "PBEsol": 2.92, "LAK": 3.43}, {"member": "RuAl (CsCl type)", "r²SCAN": 0.942, "PBEsol": 0.907, "LAK": 0.987}, {"member": "Ta (bcc)", "note": "Its disturbed atoms lie in separate layers, or spread over more than 9 Å, so it may include a fault beside the named boundary, and its values are those of the whole. A lower candidate was set aside, since its grains had distorted to their middles or its relaxation hadn't ended. In the transmission's longer slab r²SCAN leaves a force of 0.13 eV/Å on a relaxed atom.", "r²SCAN": 0.657, "PBEsol": 0.628, "LAK": 0.714, "PBEsol+SOC": 0.64}, {"member": "TiN (rock salt)", "note": "In the transmission's longer slab r²SCAN leaves a force of 0.16 eV/Å on a relaxed atom.", "r²SCAN": 0.922, "PBEsol": 0.887, "LAK": 0.946}, {"member": "W (bcc)", "note": "In the transmission's longer slab r²SCAN leaves a force of 0.12 eV/Å on a relaxed atom.", "r²SCAN": 1.33, "PBEsol": 1.16, "LAK": 1.7, "PBEsol+SOC": 1.37}]}]}